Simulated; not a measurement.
{"formula": "Na2U2PuSe6", "space_group": "C2/m", "property": "Bader charges", "method": {"name": "r²SCAN+rVV10, with Bader's analysis of the density", "program": "our DFT code", "known_error": "In our tests on over 100 crystals, our DFT code's and VASP's mean charges of an element differed by 0.01 e in the median, and by about 0.3 e at most, in perchlorates, where our DFT code's match a calculation with all the electrons."}, "notes": ["A Bader charge is not an oxidation state: in a salt it's usually smaller, and in an alloy it also counts how the atoms share the space.", "Our own script averages the atoms' charges, and gives any maximum of the density on a bond between two like atoms of a non-metal or metalloid to those atoms.", "The values leave out spin–orbit coupling.", "The remaining notes are on the crystal's structure and ground state.", "A partly filled 5f shell has several states in r²SCAN, and a calculation can end in one that is up to 0.1 eV per atom above the lowest, with another gap and another ranking of the magnetic orders.", "The ground state's moments on uranium and plutonium are the spins alone, without the orbital moments that spin–orbit coupling brings. The real moments on uranium and plutonium, and their order, may be quite different, or they may vanish.", "r²SCAN puts the filled 5f levels of uranium and plutonium too high and the empty ones too low, so the real gap may be much wider than r²SCAN's.", "r²SCAN+rVV10 can choose the wrong magnetic order, or give one to a crystal that really has none."], "caution": "The crystal's structure or ground state is in some doubt; see the notes after the results.", "structure": {"cell": {"a": 7.31, "b": 12.638, "c": 7.198, "beta": 109.71}, "sites": [["Na", "4g", 0, 0.1658, 0], ["U", "4h", 0, 0.3347, 0.5], ["Pu", "2c", 0, 0, 0.5], ["Se", "4i", 0.2581, 0, 0.2664], ["Se", "8j", 0.2418, 0.1705, 0.7328]], "relaxed_in": "r²SCAN+rVV10", "starting_structure": "a calculated one from the Alexandria database"}, "values": {"mean_charges_e": {"Na": 0.86, "U": 1.92, "Pu": 1.72, "Se": -1.21}, "mean_basin_volumes_Å3": {"Na": 9.7, "U": 21.6, "Pu": 21.6, "Se": 37.8}}, "ground_state": {"method": "r²SCAN+rVV10", "program": "our DFT code", "energy_above_hull_meV_per_atom": 23, "magnetic_order": "ferromagnetic", "kind_of_order_is_decided_in_this_method": false}, "notes_on_the_results": {"notes": ["The remaining notes are on the crystal's structure and ground state.", "The magnetic order is undecided, since the states that were compared may fill their orbitals differently."]}, "run_times": {"this_property": ["Our DFT code, r²SCAN+rVV10 single point with Bader charges (11 atoms, 288 k-points, spin-polarised): 20 min on 16 vCPUs (Intel Xeon)."]}}